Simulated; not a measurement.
{"formula": "C24H16CuF6O4", "space_group": "P-1", "property": "electric field gradients and quadrupole couplings", "method": {"name": "r²SCAN+rVV10", "program": "dft", "known_error": "In our tests on 74 crystals, none a known magnet or with a U, 83 quadrupole couplings lay typically 10% from the measured ones, but small ones can be far off, and in four salts with nearly degenerate d orbitals Fe's Mössbauer splittings were mostly 1.6 to 3 times too large."}, "notes": ["The gradients are for atoms at rest. Vzz is the tensor's principal value of largest size. A coupling is the size of eQVzz/h, for the isotope's tabulated quadrupole moment Q (Stone, IAEA, INDC(NDS)-0833, 2021). A site's number counts its element's sites in the structure's order.", "The gradients are those of the magnetic state, whose order, uneven filling of the orbitals or slight distortion can give a site a gradient or an asymmetry that the structure's symmetry forbids. Where it makes a site's atoms differ, the largest is given. An NQR line leaves out the hyperfine field of that order, which would split it.", "Our tests had no ²H. Where water or a CH₃, NH₃ or NH₄ group turns, a measured coupling is an average, and can be far smaller.", "The remaining notes are on the crystal's structure and ground state.", "r²SCAN binds monovalent Cu in oxides too weakly against divalent Cu and the metal, by about 0.1 eV for each Cu atom in our test against measurement. So it makes Cu₂O unstable against CuO and Cu, though the real one is stable.", "Without a U, the gap in r²SCAN+rVV10 of a compound with moments on an open d shell can be several times too narrow.", "r²SCAN+rVV10 can choose the wrong magnetic order, or give one to a crystal that really has none."], "caution": "Some of these results are doubtful; see the notes after them.", "structure": {"cell": {"a": 6.454, "b": 9.253, "c": 9.309, "alpha": 67.69, "beta": 73.04, "gamma": 86.12}, "sites": [["Cu", "1a", 0, 0, 0], ["H", "2i", 0.1173, 0.8587, 0.6273], ["H", "2i", 0.1752, 0.1444, 0.5427], ["H", "2i", 0.3169, 0.3588, 0.5832], ["H", "2i", 0.3331, 0.6752, 0.794], ["H", "2i", 0.3747, 0.3155, 0.8427], ["H", "2i", 0.4038, 0.2203, 0.1175], ["H", "2i", 0.4367, 0.539, 0.3101], ["H", "2i", 0.4077, 0.6659, 0.5018], ["C", "2i", 0.1215, 0.5278, 0.2049], ["C", "2i", 0.1411, 0.7046, 0.1666], ["C", "2i", 0.2359, 0.9035, 0.664], ["C", "2i", 0.267, 0.0638, 0.6176], ["C", "2i", 0.3029, 0.7618, 0.2046], ["C", "2i", 0.3154, 0.924, 0.1759], ["C", "2i", 0.3559, 0.8002, 0.7582], ["C", "2i", 0.415, 0.1237, 0.6662], ["C", "2i", 0.4586, 0.2961, 0.6115], ["C", "2i", 0.4691, 0.981, 0.2348], ["C", "2i", 0.481, 0.6632, 0.2617], ["C", "2i", 0.5025, 0.8578, 0.8083], ["O", "2i", -0.0005, 0.7788, 0.1], ["O", "2i", 0.2035, 0.027, 0.1008], ["F", "2i", 0.0472, 0.5082, 0.8324], ["F", "2i", 0.0934, 0.44, 0.3638], ["F", "2i", 0.3004, 0.4802, 0.1199]], "relaxed_in": "r²SCAN+rVV10", "starting_structure": "a measured one from the Crystallography Open Database"}, "values": {"sites": {"Cu": {"Vzz_1e21_V_per_m2": 4.55, "asymmetry": 0.78, "Vzz_axis": "at 43° to its shortest bond (to O)", "isotope": "63Cu", "quadrupole_coupling_size_MHz": 24.2, "highest_NQR_line_MHz": 13.3}, "H1": {"Vzz_1e21_V_per_m2": 2.89, "asymmetry": 0.06, "isotope": "2H", "quadrupole_coupling_size_MHz": 0.199, "highest_NQR_line_MHz": 0.152}, "H2": {"Vzz_1e21_V_per_m2": 2.87, "asymmetry": 0.08, "isotope": "2H", "quadrupole_coupling_size_MHz": 0.199, "highest_NQR_line_MHz": 0.153}, "H3": {"Vzz_1e21_V_per_m2": 2.76, "asymmetry": 0.03, "isotope": "2H", "quadrupole_coupling_size_MHz": 0.19, "highest_NQR_line_MHz": 0.144}, "H4": {"Vzz_1e21_V_per_m2": 2.91, "asymmetry": 0.06, "isotope": "2H", "quadrupole_coupling_size_MHz": 0.201, "highest_NQR_line_MHz": 0.154}, "H5": {"Vzz_1e21_V_per_m2": 2.63, "asymmetry": 0.03, "isotope": "2H", "quadrupole_coupling_size_MHz": 0.181, "highest_NQR_line_MHz": 0.137}, "H6": {"Vzz_1e21_V_per_m2": 2.88, "asymmetry": 0.04, "isotope": "2H", "quadrupole_coupling_size_MHz": 0.199, "highest_NQR_line_MHz": 0.151}, "H7": {"Vzz_1e21_V_per_m2": 2.81, "asymmetry": 0.06, "isotope": "2H", "quadrupole_coupling_size_MHz": 0.195, "highest_NQR_line_MHz": 0.149}, "H8": {"Vzz_1e21_V_per_m2": 2.67, "asymmetry": 0.01, "isotope": "2H", "quadrupole_coupling_size_MHz": 0.185, "highest_NQR_line_MHz": 0.139}, "C1": {"Vzz_1e21_V_per_m2": -4.21, "asymmetry": 0.03}, "C2": {"Vzz_1e21_V_per_m2": -2.4, "asymmetry": 0.94}, "C3": {"Vzz_1e21_V_per_m2": 3.36, "asymmetry": 0.16}, "C4": {"Vzz_1e21_V_per_m2": 2.56, "asymmetry": 0.2}, "C5": {"Vzz_1e21_V_per_m2": 0.46, "asymmetry": 0.88}, "C6": {"Vzz_1e21_V_per_m2": 3.92, "asymmetry": 0.68}, "C7": {"Vzz_1e21_V_per_m2": 2.85, "asymmetry": 0.1}, "C8": {"Vzz_1e21_V_per_m2": 3.31, "asymmetry": 0.19}, "C9": {"Vzz_1e21_V_per_m2": -0.47, "asymmetry": 0.66}, "C10": {"Vzz_1e21_V_per_m2": 2.1, "asymmetry": 0.56}, "C11": {"Vzz_1e21_V_per_m2": 1.1, "asymmetry": 0.94}, "C12": {"Vzz_1e21_V_per_m2": 3.42, "asymmetry": 0.14}, "O1": {"Vzz_1e21_V_per_m2": -11.1, "asymmetry": 0.94, "isotope": "17O", "quadrupole_coupling_size_MHz": 6.88, "highest_NQR_line_MHz": 1.84}, "O2": {"Vzz_1e21_V_per_m2": -11.4, "asymmetry": 0.81, "isotope": "17O", "quadrupole_coupling_size_MHz": 7.07, "highest_NQR_line_MHz": 1.93}, "F1": {"Vzz_1e21_V_per_m2": 27.5, "asymmetry": 0.06}, "F2": {"Vzz_1e21_V_per_m2": 27.2, "asymmetry": 0.04}, "F3": {"Vzz_1e21_V_per_m2": 27.1, "asymmetry": 0.04}}}, "ground_state": {"method": "r²SCAN+rVV10", "program": "dft", "energy_above_hull_meV_per_atom": 259, "magnetic_order": "ferromagnetic", "kind_of_order_is_decided_in_this_method": false}, "notes_on_the_results": {"notes": ["By Löwdin's projections, Cu's d orbitals hold 9.28 electrons, and dxy + dx²−y² − (dxz + dyz)/2 − dz² is +0.30, with z along the axis of Vzz. These counts move charge from anions to cations, so they compare only between sites with like neighbours, and to about 0.03 electron. A positive imbalance makes Vzz more positive, but uneven p orbitals, which aren't counted, often outweigh it.", "Where the asymmetry is near 1, Vzz's sign and axis say little.", "The remaining notes are on the crystal's structure and ground state.", "Its volume ends 8% smaller than in the measured structure from which it began. The calculation leaves out thermal and zero-point expansion.", "The magnetic order is undecided, since the lowest states are too close to rank with confidence."]}, "run_times": {"this_property": ["r²SCAN+rVV10 single point with electric field gradients (51 atoms, 96 k-points, spin-polarised): 3.1 min on 16 vCPUs (Intel Xeon).", "r²SCAN+rVV10 single point (51 atoms, 96 k-points, spin-polarised): 66 s on 16 vCPUs (AMD EPYC).", "Together these used 67 vCPU-minutes."]}}